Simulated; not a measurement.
{"formula": "Y5Ir19Si12", "space_group": "P-62m", "property": "relaxed structure and formation energy", "method": {"name": "r²SCAN", "program": "our DFT code", "known_error": "On alloys and other crystals with few anions or none in our tests, it missed measured formation enthalpies by 0.05 eV per atom and volumes by 1.5% on average. Its competing phases and elements may have used any of our builds. Put on one zero, their energies agreed within 0.13 meV per atom in nine of ten, but about one magnetic run in fifty ended in another state."}, "notes": ["A learned potential took the relaxation's first steps, and DFT finished it. No distortion of lower symmetry was looked for, except any that an order of spins or orbitals brings, so the crystal may be unstable against one.", "The values with spin–orbit coupling rest on a further run, with no atom moved. All the others leave it out. In our tests on six compounds, our DFT code and VASP differed by 0.01 eV per atom on average in the coupling's effect on the formation energy.", "The hull is built from a list of measured and predicted phases of these elements, in the same method. Most of those were relaxed by a learned potential and then loosely by DFT, which in a few left the potential's cell as it was.", "In our tests the cohesive energies of 22 transition metals missed by 0.4 eV per atom on average, and a compound carries its elements' errors in proportion.", "The states at the Fermi level are averaged over about 0.1 eV.", "A label such as Y1 counts that element's sites, in the structure's order.", "The formation energy is relative to hcp Y (ferromagnetic in r²SCAN, unlike the real metal; the moments lower that metal by about 40 meV per Y atom), fcc Ir and diamond Si.", "Our list of phases has no other structure of this formula, so none was compared."], "structure": {"cell": {"a": 12.75, "c": 3.964}, "sites": [["Y", "2c", "1/3", "2/3", 0], ["Y", "3g", 0.1854, 0, 0.5], ["Ir", "1a", 0, 0, 0], ["Ir", "3f", 0.5532, 0, 0], ["Ir", "3g", 0.7173, 0, 0.5], ["Ir", "6j", 0.1829, 0.8057, 0], ["Ir", "6k", 0.1263, 0.4883, 0.5], ["Si", "3f", 0.3691, 0, 0], ["Si", "3f", 0.8183, 0, 0], ["Si", "6k", 0.1687, 0.6886, 0.5]], "relaxed_in": "r²SCAN", "before_relaxation": {"source": "a guess, made by putting other elements into another crystal's structure, and relaxing or resizing it with learned potentials", "space_group": "P-62m", "cell": {"a": 12.729, "c": 3.979}, "sites": [["Y", "2c", "1/3", "2/3", 0], ["Y", "3g", 0.1842, 0, 0.5], ["Ir", "1a", 0, 0, 0], ["Ir", "3f", 0.551, 0, 0], ["Ir", "3g", 0.7174, 0, 0.5], ["Ir", "6j", 0.184, 0.8057, 0], ["Ir", "6k", 0.1261, 0.4897, 0.5], ["Si", "3f", 0.3679, 0, 0], ["Si", "3f", 0.8172, 0, 0], ["Si", "6k", 0.1688, 0.6898, 0.5]]}}, "values": {"formation_energy_eV_per_atom": -1.039, "energy_above_hull_meV_per_atom": 0, "cohesive_energy_eV_per_atom": 6.93, "band_gap_eV": 0.0, "states_at_fermi_level_per_eV_per_atom": 0.25, "unenhanced_sommerfeld_coefficient_mJ_per_K2_per_mol_of_atoms": 0.59, "density_g_per_cm3": 13.19, "volume_Å3_per_atom": 15.5, "magnetic_order": "none", "formation_energy_with_spin_orbit_eV_per_atom": -1.015, "band_gap_with_spin_orbit_eV": 0.0, "states_at_fermi_level_with_spin_orbit_per_eV_per_atom": 0.26, "dimensions_of_bonding": 3, "is_polar": false, "nearest_neighbours_Å": {"Ir–Si": 2.32, "Y–Si": 3.0}, "neighbours": {"Y1": "6 Si at 3.00 Å and 9 Ir (6 at 3.17 and 3 at 3.20 Å)", "Y2": "6 Si at 3.07 Å and 10 Ir at 3.09 to 3.36 Å", "Ir1": "3 Si at 2.32 Å and 6 Y at 3.09 Å", "Ir2": "5 Si (1 at 2.35 and 4 at 2.80 Å) and 8 Ir (4 at 2.88 and 4 at 2.92 Å)", "Ir3": "4 Si at 2.36 Å, 6 Ir (4 at 2.83 and 2 at 2.88 Å) and 2 Y at 3.17 Å", "Ir4 and Ir5": "4 Si at 2.33 to 2.53 Å, 5 Ir at 2.79 to 2.92 Å and 3 Y at 3.16 to 3.36 Å", "Si1": "7 Ir (1 at 2.35, 2 at 2.43 and 4 at 2.53 Å) and 2 Y at 3.07 Å", "Si2": "5 Ir (1 at 2.32, 2 at 2.36 and 2 at 2.42 Å) and 4 Y at 3.07 Å", "Si3": "7 Ir (5 at 2.33 to 2.43 and 2 at 2.80 Å) and 2 Y at 3.00 Å"}, "shortest_distances_of_other_pairs_Å": {"Si–Si": 3.73, "Y–Y": 3.96}, "lowest_mixture_of_other_formulas": [{"formula": "Y4Ir13Si9", "space_group": "Pmmn", "share_of_atoms": 0.644, "formation_energy_eV_per_atom": -1.069, "structure_is_by_analogy": true}, {"formula": "Y2Ir12Si7", "space_group": "P-3", "share_of_atoms": 0.331, "formation_energy_eV_per_atom": -0.911, "structure_is_from": "Alexandria"}, {"formula": "YIr2", "space_group": "Fd-3m", "share_of_atoms": 0.025, "formation_energy_eV_per_atom": -0.872, "structure_is_from": "the Materials Project"}], "energy_above_that_mixture_meV_per_atom": -27}, "notes_on_the_results": {"notes": ["The relaxed crystal is itself among the listed phases, one built by analogy with a form of Dy₅Ir₁₉P₁₂.", "No lower state came from starting with parallel spins."]}, "run_times": {"relaxation_and_ground_state": ["The learned potential PET-MAD, first guess at the structure, which DFT may not use (36 atoms): 16 s on 4 vCPUs (AMD EPYC).", "Our DFT code, r²SCAN single point (36 atoms, 24 k-points, spin-polarised): 80 s on 4 vCPUs (Intel Xeon).", "Our DFT code, r²SCAN single point, 4 runs (36 atoms): from 26 s (81 k-points, light settings) to 51 s (208 k-points) on 16 vCPUs (Intel Xeon), summing to 2.6 min.", "Our DFT code, r²SCAN relaxation (36 atoms, 90 k-points, 5 steps): 45 s on 16 vCPUs (Intel Xeon).", "Our DFT code, r²SCAN single point with band energies (36 atoms, 90 k-points, bands at 76 k-points): 93 s on 16 vCPUs (Intel Xeon).", "Our DFT code, r²SCAN single point with density of states (36 atoms, 72 k-points, 576-point k-mesh for the density of states): 63 s on 16 vCPUs (Intel Xeon).", "Our DFT code, r²SCAN+SOC single point with density of states (36 atoms, 72 k-points, 576-point k-mesh for the density of states): 5.0 min on 16 vCPUs (Intel Xeon).", "Together these used 3.0 vCPU-hours."]}}